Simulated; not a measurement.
{"material": "amorphous In₆₇Sn₁₈Zn₉Al₆ oxide", "nominal_atomic_percent": {"Al": 2.36, "In": 26.33, "O": 60.71, "Sn": 7.07, "Zn": 3.54}, "how_its_cells_were_made": "The learned potential PET-MAD-S 1.6 cooled 6 melts of about 99 atoms (starting temperature 3100 to 3600 K) at 68 to 220 K/ps, with its pressure corrected to DFT's, to 45% of their starting temperature, and then to 300 K in a few ps. VASP, in r²SCAN+rVV10 without spin, then relaxed each glass's atoms and volume at 0 K. Springs kept the hot anions from pairing. So fast a quench leaves more disorder than a real glass has, and the composition may really crystallise or unmix.", "cell": "Number 6 of 6. One cell's values scatter about the glass's.", "atoms_in_the_cell": {"Al": 3, "In": 25, "O": 59, "Sn": 7, "Zn": 3}, "structure": {"method": "A learned potential's quench, last relaxed in r²SCAN+rVV10 by our DFT code.", "cubic_cell_side_angstrom": 10.755, "positions_angstrom": {"Al": [[9.69, 7.61, 7.47], [3.98, 6.78, 8.88], [5.15, 1.51, 4.97]], "In": [[4.47, 8.21, 3.86], [3.48, 8.95, 0.82], [0.96, 6.08, 9.6], [6.02, 3.85, 9.41], [3.46, 3.9, 7.22], [10.04, 9.83, 3.24], [9.59, 9.4, 10.61], [10.44, 1.78, 9.14], [2.74, 3.15, 10.2], [8.24, 2.04, 0.95], [3.93, 5.75, 1.21], [1.46, 9.09, 8.83], [0.28, 3.97, 6.94], [7.9, 5.11, 1.49], [6.84, 10.3, 2.13], [7.33, 0.47, 8.74], [2.33, 4.27, 4.26], [9.62, 2.22, 3.92], [2.23, 1.05, 3.09], [4.91, 2.59, 1.91], [0.4, 4.05, 1.41], [6.55, 8.02, 9.84], [6.48, 6.66, 7.02], [8.72, 5.27, 9.21], [7.73, 3.2, 6.6]], "O": [[8.24, 10.08, 7.17], [1.76, 10.07, 1.93], [3.12, 10.15, 9.9], [10.31, 5.92, 7.86], [6.31, 1.29, 1.09], [6.13, 0.39, 4.01], [2.11, 2.93, 5.94], [5.82, 6.68, 3.22], [1.72, 4.17, 8.53], [4.43, 5.1, 8.59], [8.75, 6.25, 3.09], [6.25, 8.39, 5.47], [0.28, 1.43, 7.22], [0.68, 5.7, 2.83], [3.08, 7.39, 2.39], [4.66, 3.9, 0.24], [3.97, 2.04, 3.8], [7.59, 9.25, 0.4], [0.2, 8.92, 6.79], [9.25, 3.46, 2.19], [9.51, 3.96, 5.23], [8.88, 0.65, 2.38], [3.99, 4.99, 5.5], [2.35, 7.2, 8.45], [10.32, 8.12, 9.15], [7.12, 4.83, 7.87], [5.26, 0.42, 6.44], [10.07, 8.51, 1.67], [6.56, 2.24, 8.18], [0.74, 2.43, 0.03], [4.97, 9.38, 2.21], [3.89, 4.52, 2.87], [4.46, 7.24, 10.59], [1.62, 7.81, 0.2], [7.2, 6.18, 10.6], [6.5, 3.93, 2.64], [1.04, 2.85, 3.18], [5.73, 10.11, 9.22], [8.06, 9.26, 3.84], [2.57, 10.61, 4.78], [9.15, 7.17, 5.64], [6.97, 5.62, 5.3], [1.06, 5.41, 5.52], [3.09, 1.75, 1.13], [7.78, 3.69, 10.58], [8.01, 7.47, 8.19], [10.11, 5.38, 0.07], [8.82, 0.79, 10.08], [9.38, 3.33, 8.14], [8.3, 1.38, 5.51], [5.93, 3.04, 5.39], [3.69, 2.09, 8.53], [10.73, 0.5, 4.56], [2.57, 10.16, 7.31], [0.43, 10.6, 9.85], [0.59, 8.22, 4.02], [3.33, 7.78, 5.44], [5.22, 7.73, 8.15], [2.11, 4.97, 0.43]], "Sn": [[7.08, 10.31, 5.54], [4.19, 0.14, 8.26], [1.8, 8.92, 5.57], [1.06, 7.6, 2.1], [5.52, 4.72, 4.21], [10.19, 5.84, 4.5], [7.53, 7.32, 4.25]], "Zn": [[1.75, 0.52, 0.32], [1.88, 1.05, 6.2], [9.87, 0.17, 6.38]]}}, "density": {"method": "The volume that VASP's r²SCAN+rVV10 gave after the learned potential's quench.", "known_error": "It was 4% from the measured density (root mean square) in 45 oxide glasses and dense films.", "g_per_cm3": 6.57}, "thermal_conductivity": {"method": "Calculated by the harmonic theory of Allen and Feldman, in r²SCAN+rVV10 without spin, by our plane-wave PAW DFT code. That relaxed the cell's atoms again at its volume, to 0.003 eV/Å, and found its force constants by perturbation theory, at 500 eV and Γ. They were interpolated to 4×4×4 wavevectors, with the long-ranged forces of the Born charges. A mode's diffusivity sums its couplings to the others by the heat flux, and we gave that sum's delta function a Gaussian's standard deviation of 1.1 meV, which is four spacings of the lower half of the modes. The modes have Bose–Einstein statistics, and the structure is frozen at every temperature. Anharmonicity, the long free paths of sound waves, any electrons' heat and a film's interfaces are left out.", "known_error": "It usually reads low, and it failed its check on films. For about 55 bulk oxide glasses at room temperature, it gave a median 0.8 of the measured value, and 0.65 to 1.1 for eight in ten. About a quarter of those were measured as diffusivities, which we multiplied by our own heat capacities. For 19 oxide and nitride films the median was 0.8 too, but that range was 0.5 to 1.6, and it predicted the changes between one laboratory's films no better than assuming none. In–Zn and In–Ga–Zn oxides read 0.45 to 0.75, and no oxide of Hf or Zr could be checked. Other temperatures are nearly unchecked, and the cold values can be much lower still, as Si₃N₄'s was at 100 K.", "at_300_k_w_per_m_k": 0.764, "along_x_y_and_z_at_300_k_w_per_m_k": [0.736, 0.726, 0.83], "by_temperature_w_per_m_k": {"100 K": 0.417, "150 K": 0.553, "200 K": 0.65, "250 K": 0.717, "300 K": 0.764, "400 K": 0.821, "500 K": 0.851, "600 K": 0.869}}, "dielectric_response": {"method": "Perturbation theory in r²SCAN+rVV10 by our DFT code, on a shifted 2×2×2 mesh, with the ions' part from the harmonic modes at Γ. One soft mode can dominate that part in a cell.", "known_error": "These weren't themselves checked against measurements. In 356 oxide cells both constants were a median 2% above those of a method in VASP, whose static constant erred by about 25% against measured oxides. That one was 1.6 to 1.8 times too high for five of nine films with much La or Zr, and only 0.4 to 0.6 of the four highest measured constants, those of Nb₂O₅, SrTa₂O₆, LaLuO₃ and a bismuth borate.", "electronic_dielectric_constant": 4.34, "static_dielectric_constant": 15.5, "mean_born_charges_e": {"Al": 2.89, "In": 3.27, "O": -2.11, "Sn": 3.99, "Zn": 2.07}}, "notes_on_the_results": {"remarks": ["1 of the 6 melts showed Bragg peaks at first, and ended amorphous only when cooled again, faster."]}, "run_times": ["r²SCAN+rVV10 relaxation, perturbation theory with a field and Allen–Feldman sums in our DFT code (97 atoms): 564 s on 16 vCPUs (AMD EPYC)."]}